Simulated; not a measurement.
{"formula": "SrRhO3", "space_group": "Cmcm", "property": "magnetic ordering temperature, exchange couplings and magnons", "method": {"name": "r²SCAN linear response, with a classical Monte Carlo", "program": "The DFT code and UppASD 6.0.2"}, "notes": ["These values belong to the calculated collinear order, which may well not be the real one, and another order would have others.", "The spins are turned slightly, with all the electrons free to relax, and the energy is mapped on E = −Σ J e·e over pairs of unit vectors, so a positive J favours parallel spins.", "The Curie–Weiss temperature is much rougher than an ordering temperature, and can have the wrong sign where couplings compete.", "A coupling's neighbours are the number of such pairs that an atom of its first site has, on average.", "An element's sites are numbered as they come in the structure.", "The remaining notes are on the crystal's structure and ground state.", "Without a U, r²SCAN can turn an insulating oxide or halide with moments into a metal.", "r²SCAN can give a metal moments that are too large, or that the real one lacks, and can choose the wrong order."], "caution": "Some of these results are doubtful; see the notes after them.", "values": {"curie_temperature_K": 148, "mean_field_temperature_K": 289, "curie_weiss_temperature_K": 289, "model_keeps_the_order": true, "magnon_bandwidth_meV": 304, "spin_wave_stiffness_meV_Å2": 166, "exchange_stiffness_pJ_per_m": 1.1, "mean_spins_with_what_they_induce_μB": {"Rh": 1.0}, "chief_couplings": [{"pair": "Rh–Rh", "distance_Å": 3.18, "neighbours": 2, "J_meV": 19.4}, {"pair": "Rh–Rh", "distance_Å": 3.74, "neighbours": 2, "J_meV": 18.0}, {"pair": "Rh–Rh", "distance_Å": 4.91, "neighbours": 4, "J_meV": 1.0}, {"pair": "Rh–Rh", "distance_Å": 5.33, "neighbours": 4, "J_meV": 0.09}, {"pair": "Rh–Rh", "distance_Å": 6.35, "neighbours": 2, "J_meV": 0.7}, {"pair": "Rh–Rh", "distance_Å": 7.48, "neighbours": 2, "J_meV": -4.1}, {"pair": "Rh–Rh", "distance_Å": 8.13, "neighbours": 4, "J_meV": 0.5}]}, "structure": {"cell": {"a": 3.176, "b": 10.181, "c": 7.479}, "sites": [["Sr", "4c", 0, 0.2495, 0.25], ["Rh", "4a", 0, 0, 0], ["O", "4c", 0, 0.9368, 0.25], ["O", "8f", 0, 0.3788, 0.5457]], "relaxed_in": "r²SCAN", "starting_structure": "a calculated one from the Alexandria database"}, "ground_state": {"method": "r²SCAN", "program": "dft", "energy_above_hull_meV_per_atom": 0, "magnetic_order": "ferromagnetic", "kind_of_order_is_decided_in_this_method": false}, "notes_on_the_results": {"notes": ["An oxide or a halide without a gap is often a false metal, whose couplings can be far from the real crystal's.", "In this calculation it is a metal. The moment on O1 (0.22 μB) counts as induced, and not as a spin. Induced moments are by Hirshfeld's partitioning.", "All of one atom's couplings add up to: Rh +74.6 meV. The model fades them out between 12 and 24 Å, and each sum is of the faded ones, though the chief couplings are given whole.", "In the model this order is stable against every small turn, so no spiral, canting or other order lies lower.", "Moments this small change their size as they turn, which the model leaves out, so the temperatures may be wrong by a factor of two or more.", "The magnons are from linear spin-wave theory without anisotropy. Their stiffness is the geometric mean of three principal values that run from 38 to 490 meV Å². The higher magnons would be broadened by the electrons' spin flips. The model holds these small moments at a fixed size, so its magnons may be far off.", "The response is on a k-mesh of 768 points, with a smearing of 0.1 eV.", "A metal's distant couplings converge slowly. In our test on 142 metals of up to 16 atoms, by the force theorem, a k-mesh 1.5 times as fine, with the couplings faded out by 36 Å, changed the mean-field temperature by a median 1%. It changed those stiffnesses and magnon speeds that we would give as values by a median 3%, and one in ten by over 14%, and it reversed the order's stability against small turns in 9 of the metals.", "The remaining notes are on the crystal's structure and ground state.", "The magnetic order is undecided, since the lowest states are too close to rank with confidence.", "The ground state leaves out spin–orbit coupling, which is strong on Rh, and can change or remove the moments, and with them the order and any gap."]}, "run_times": {"this_property": ["r²SCAN single point (10 atoms, 144 k-points, spin-polarised, light settings): 17 s on 4 vCPUs (Intel Xeon).", "r²SCAN single point with exchange couplings (10 atoms, 768 k-points, spin-polarised): 6.8 min on 8 vCPUs (Intel Xeon).", "UppASD, classical Heisenberg Monte Carlo temperature scan with the model's ground state and spin waves (2 spins and 930 couplings per cell, supercells of some thousands of spins): 4.3 min on 2 vCPUs (AMD EPYC).", "Together these used 64 vCPU-minutes."]}}